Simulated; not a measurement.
{"stack": "Si₃N₄ on Si(001)", "model": "The clean cell has 253 atoms and is 11.5 × 11.5 Å in the plane. It repeats 19 Å of Si and 10 Å of amorphous Si₃N₄, with no vacuum. In the plane the Si has r²SCAN's lattice constant (a = 5.444 Å). The film is one small network of about 2.9 g/cm³, which stands in for the glass. 12% of its atoms are H, which its band edges and permittivity leave out. The channel's atoms with one, two and three bonds to N number 1, 6 and 2 at interface 1, and 2, 5 and 3 at interface 2. The cell has one twofold N atom and one fourfold N atom. The cell is one of 48 networks that were annealed by switching bonds under a model of springs, with 18 H atoms on chosen sorts of site. The learned potential PET-MAD relaxed the lowest, and r²SCAN chose among eight for a low energy, a clean gap, a small field in the channel and a usual density. The cell was aged until 47 anneals and pushes with PET-MAD proposed nothing that r²SCAN put 0.01 eV lower. r²SCAN then relaxed its atoms and its period. A real interface has many local structures, and this is only one.", "method": "Plane-wave PAW DFT, with waves that fade out about a cutoff of 510 eV and end at 561, the one k-point (¼, ¼, ¼) and 0.01 eV of Gaussian smearing. The meta-GGA r²SCAN and the screened hybrid HSE06 each relaxed all the atoms, at a fixed lattice. A layer's band edges are calculated apart, in the same functional on a k-mesh, and lined up by the potential at its inner atoms. They are the bulk material's, and lack a thin layer's confinement, though a monolayer's are those of the lone sheet. A crystal's have r²SCAN's shift from spin–orbit coupling, which nothing else has, and a glass's lie in the tails of its bands. The edges of Si are its own crystal's, unstrained, over the whole zone and with r²SCAN's shift from spin–orbit coupling. The edges of amorphous Si₃N₄ are the mean highest filled and lowest empty levels of 6 bulk cells of about 110 atoms, less any on an atom that lacks a bond. They lie in its bands' tails, lack spin–orbit coupling, and in HSE06 scatter by 0.19 and 0.12 eV. Learned potentials quenched those cells, which were picked from more for a low energy and a wide gap, and DFT relaxed them.", "known_errors": "Against 36 measured valence offsets at insulators, HSE06 was 0.73 eV off on average (36% of their size), mostly too low. That missed our marks, but beat predicting no change between like cases. Against 21 measured barriers for electrons, counted from either edge of the channel, HSE06 was 0.62 eV off on average (19% of their size). That missed our marks, but beat predicting no change between like cases. Laboratories differ by over 1 eV on several of these pairs, and many samples have an interlayer that these stacks lack. This stack's HSE06 barrier for holes from Si into amorphous Si₃N₄, as a mean over its interfaces, is 0.43 eV (23%) under the median of 5 laboratories' measurements. This stack's HSE06 barrier for electrons from the valence edge of Si into amorphous Si₃N₄, as a mean over its interfaces, is 0.20 eV (6%) under one laboratory's measurement. At the nitride's K centre (a dangling bond on Si with three N behind it), HSE06 had the neutral's spin on that Si, as measured, at 6 of 6 sites, and the measured negative U at 2 of 6 sites (with no value at 1). The mean of its two levels was 1.22 eV too low (27% of the gap). This is no independent check. So small an interface with a glass has a dipole of its own: over the unstrained models of SiO₂ on Si(001), HSE06's barrier for holes runs from 3.4 to 4.1 eV, a range of 18%. G₀W₀'s edges aren't shown to be better than the hybrids'. It has no vertex terms or vibrations, its gap of Si is 1.41 eV, or 26% over the 1.12 measured at room temperature, and a start from r²SCAN made seven crystals' gaps 6 to 15% narrower.", "band_offsets": [{"at": "interface 1, Si(001) under Si₃N₄", "from": "Si", "into": "amorphous Si₃N₄", "barrier for holes, eV": {"HSE06": 1.51, "HISS": 1.79, "TASK": 1.4, "r²SCAN": 1.17}, "barrier for electrons, eV": {"HSE06": 1.81, "HISS": 2.08, "TASK": 2.11, "r²SCAN": 1.63}}, {"at": "interface 2, Si(001) under Si₃N₄", "from": "Si", "into": "amorphous Si₃N₄", "barrier for holes, eV": {"HSE06": 1.43, "HISS": 1.72, "TASK": 1.35, "r²SCAN": 1.09}, "barrier for electrons, eV": {"HSE06": 1.88, "HISS": 2.15, "TASK": 2.15, "r²SCAN": 1.7}}], "layers": [{"material": "Si", "heights_angstrom": [0.0, 18.6], "bulk_gap_eV": {"HSE06": 1.13, "HISS": 1.41, "TASK": 1.0, "r²SCAN": 0.76}, "the edges' shifts by G₀W₀ from HSE06, in the bulk crystal, eV": {"valence": -0.55, "conduction": -0.27}, "HSE06's slope of an electron's energy along z, eV/nm, by a fit that is drawn towards zero where the sites scatter": -0.07}, {"material": "amorphous Si₃N₄", "heights_angstrom": [18.6, 28.1], "bulk_gap_eV": {"HSE06": 4.44, "HISS": 5.27, "TASK": 4.51, "r²SCAN": 3.55}, "HSE06's slope of an electron's energy along z, eV/nm, by a fit that is drawn towards zero where the sites scatter": 0.22}], "this_cell's_own_gap_at_its_k_point_eV": {"HSE06": 1.71, "HISS": 2.0, "TASK": 1.6, "r²SCAN": 1.31}, "structure_in_HSE06": {"lattice_angstrom": [[11.549, 0.0, 0.0], [0.0, 11.549, 0.0], [0.554, 0.413, 28.148]], "symbols": ["Si", "Si", "Si", "Si", "Si", "Si", "Si", "Si", "Si", "Si", "Si", "Si", "Si", "Si", "Si", "Si", "Si", "Si", "Si", "Si", "Si", "Si", "Si", "Si", "Si", "Si", "Si", "Si", "Si", "Si", "Si", "Si", "Si", "Si", "Si", "Si", "Si", "Si", "Si", "Si", "Si", "Si", "Si", "Si", "Si", "Si", "Si", "Si", "Si", "Si", "Si", "Si", "Si", "Si", "Si", "Si", "Si", "Si", "Si", "Si", "Si", "Si", "Si", "Si", "Si", "Si", "Si", "Si", "Si", "Si", "Si", "Si", "Si", "Si", "Si", "Si", "Si", "Si", "Si", "Si", "Si", "Si", "Si", "Si", "Si", "Si", "Si", "Si", "Si", "Si", "Si", "Si", "Si", "Si", "Si", "Si", "Si", "Si", "Si", "Si", "Si", "Si", "Si", "Si", "Si", "Si", "Si", "Si", "Si", "Si", "Si", "Si", "Si", "Si", "Si", "Si", "Si", "Si", "H", "H", "Si", "H", "Si", "H", "N", "H", "N", "H", "N", "H", "N", "H", "N", "H", "N", "H", "N", "H", "N", "H", "N", "H", "N", "H", "N", "H", "N", "H", "N", "H", "N", "H", "Si", "Si", "Si", "Si", "Si", "Si", "Si", "Si", "Si", "Si", "Si", "Si", "Si", "Si", "Si", "Si", "Si", "Si", "Si", "Si", "Si", "Si", "Si", "Si", "Si", "Si", "Si", "Si", "Si", "Si", "Si", "Si", "Si", "Si", "Si", "Si", "Si", "Si", "Si", "Si", "Si", "Si", "Si", "N", "N", "N", "N", "N", "N", "N", "N", "N", "N", "N", "N", "N", "N", "N", "N", "N", "N", "N", "N", "N", "N", "N", "N", "N", "N", "N", "N", "N", "N", "N", "N", "N", "N", "N", "N", "N", "N", "N", "N", "N", "N", "N", "N", "N", "N", "N", "N", "N", "N", "N", "N", "N", "N", "N", "N", "N", "N"], "positions_angstrom": [[2.49, 3.46, 1.14], [2.82, 7.72, 1.35], [5.22, 7.83, 1.55], [2.55, 11.52, 1.24], [5.64, 11.41, 1.41], [5.65, 3.8, 1.21], [9.93, 4.55, 0.98], [9.72, 8.47, 0.96], [9.71, 0.45, 0.8], [2.17, 9.64, 2.58], [2.13, 5.66, 2.35], [5.72, 9.68, 2.93], [2.27, 1.8, 2.7], [5.89, 5.81, 2.51], [5.99, 1.91, 2.57], [9.63, 10.2, 2.48], [9.77, 6.39, 2.37], [9.96, 2.36, 2.22], [0.1, 9.88, 3.77], [0.19, 6.05, 3.7], [0.2, 2.15, 3.79], [3.84, 9.74, 4.23], [3.97, 5.77, 3.89], [7.83, 9.85, 3.95], [4.15, 1.93, 4.06], [7.88, 6.05, 3.77], [8.03, 2.16, 3.73], [0.18, 4.11, 5.11], [0.17, 7.92, 5.14], [3.95, 7.7, 5.32], [0.16, 0.22, 5.19], [4.01, 0.12, 5.5], [4.05, 3.93, 5.3], [7.93, 4.08, 5.12], [7.85, 7.88, 5.24], [7.89, 0.27, 5.23], [2.06, 4.03, 6.56], [2.02, 7.85, 6.61], [5.93, 7.84, 6.6], [2.01, 0.2, 6.69], [6.01, 0.19, 6.69], [6.02, 4.03, 6.56], [9.83, 4.06, 6.52], [9.81, 7.86, 6.55], [9.81, 0.18, 6.6], [2.07, 9.77, 7.98], [2.05, 5.93, 7.96], [5.97, 9.75, 7.98], [2.04, 2.15, 7.99], [5.97, 5.93, 7.96], [5.98, 2.15, 7.98], [9.81, 9.77, 7.95], [9.81, 5.95, 7.94], [9.81, 2.15, 7.92], [11.72, 9.74, 9.35], [11.71, 5.93, 9.34], [11.68, 2.15, 9.35], [4.02, 9.77, 9.31], [4.01, 5.96, 9.29], [7.88, 9.74, 9.34], [4.01, 2.16, 9.3], [7.89, 5.95, 9.31], [7.91, 2.15, 9.32], [11.71, 4.06, 10.74], [11.73, 7.82, 10.75], [4.01, 7.85, 10.7], [11.71, 0.18, 10.63], [4.02, 0.19, 10.6], [4.0, 4.07, 10.68], [7.88, 4.07, 10.72], [7.87, 7.82, 10.74], [7.89, 0.18, 10.6], [2.11, 4.08, 12.1], [2.12, 7.83, 12.12], [5.92, 7.83, 12.1], [2.1, 0.2, 11.96], [5.95, 0.22, 11.92], [5.91, 4.09, 12.04], [9.8, 4.07, 12.09], [9.79, 7.78, 12.11], [9.8, 11.67, 11.97], [2.07, 9.86, 13.33], [2.14, 5.93, 13.6], [5.98, 9.87, 13.28], [2.15, 2.1, 13.35], [5.88, 5.91, 13.56], [5.88, 2.13, 13.31], [9.79, 9.76, 13.36], [9.8, 5.92, 13.6], [9.81, 2.06, 13.27], [11.71, 9.78, 14.71], [11.76, 5.93, 14.99], [11.73, 2.02, 14.59], [4.04, 10.02, 14.57], [4.02, 5.92, 15.12], [7.86, 9.74, 14.68], [4.02, 2.19, 14.79], [7.81, 5.85, 14.92], [7.85, 2.02, 14.53], [11.72, 3.79, 16.1], [11.84, 7.98, 16.25], [4.12, 8.22, 15.97], [11.64, 11.73, 16.02], [4.01, 0.28, 16.13], [4.0, 3.8, 16.57], [7.87, 3.74, 16.08], [7.77, 7.87, 16.15], [7.85, 11.72, 15.93], [1.81, 3.31, 17.73], [2.36, 8.68, 17.4], [5.9, 8.53, 17.46], [1.99, 11.79, 17.4], [6.03, 11.7, 17.39], [6.17, 3.21, 17.65], [9.8, 3.15, 17.28], [9.74, 8.32, 17.31], [9.69, 0.68, 17.28], [9.83, 8.71, 19.62], [9.62, 9.81, 17.13], [2.44, 7.91, -0.08], [1.36, 7.33, 19.54], [11.59, 7.19, 18.89], [10.31, 3.73, 26.25], [10.25, 3.24, 27.63], [7.42, 3.94, 28.18], [7.76, 2.98, 28.13], [5.65, 7.38, 18.74], [6.37, 6.67, 18.81], [11.31, 7.95, 23.05], [11.6, 8.74, 22.48], [11.97, 5.42, 28.26], [0.65, 6.39, 28.41], [10.69, 0.87, 20.22], [10.07, 1.64, 20.41], [7.79, 6.58, 27.69], [8.39, 7.31, 28.07], [1.37, 5.79, 24.11], [0.61, 5.27, 24.54], [10.89, 11.53, 23.82], [11.02, 11.58, 22.81], [4.0, 10.41, 21.89], [4.01, 10.25, 20.88], [5.79, 5.11, 21.66], [6.53, 5.79, 21.6], [4.76, 10.57, 26.53], [4.04, 10.03, 26.98], [4.3, 8.83, 24.69], [4.43, 7.93, 24.25], [6.64, 9.23, 21.73], [6.14, 8.67, 21.04], [6.08, 10.13, 18.17], [6.82, 10.1, 18.89], [9.6, 6.15, 21.68], [6.6, 0.88, 24.45], [0.8, 11.55, 24.77], [1.11, 7.43, 23.94], [6.56, 8.94, 0.03], [9.94, 11.15, 19.39], [8.37, 9.22, 21.6], [11.44, 10.66, -0.33], [8.23, 4.07, 19.67], [5.56, 9.77, 25.29], [5.38, 4.3, 20.19], [9.82, 8.08, 23.82], [2.67, 9.26, 24.31], [4.29, 5.7, 22.21], [2.31, 1.71, 26.94], [11.26, 3.48, 22.04], [4.45, 5.06, 27.07], [4.47, 2.79, 25.07], [2.66, 11.48, 22.23], [12.0, 2.75, 24.84], [1.43, 4.57, 27.16], [11.34, 4.24, 19.76], [9.23, 11.08, 24.18], [5.5, 5.63, 25.02], [2.51, 3.11, 22.83], [9.12, 2.41, 23.9], [8.4, 5.32, 24.48], [2.84, 5.2, 24.75], [2.48, 4.9, 20.26], [2.58, 7.72, 21.53], [4.18, 6.83, 19.41], [1.25, 10.15, 19.79], [8.0, 11.93, 27.03], [0.79, 1.36, 20.04], [11.66, 9.05, 26.25], [5.04, 0.62, 27.0], [6.77, 7.07, 26.44], [5.71, 10.58, 22.29], [6.42, 1.7, 20.22], [4.89, 1.8, 22.16], [8.31, 3.59, 21.99], [8.82, 9.22, 26.35], [8.03, 4.67, -0.47], [3.93, 1.72, 26.31], [3.09, 3.52, 24.37], [5.23, 4.13, 25.79], [6.99, 8.83, 26.28], [5.45, 2.03, 23.82], [2.77, 7.43, 18.55], [9.12, 4.89, 26.01], [6.58, 1.0, 26.19], [2.42, 8.08, 23.11], [2.04, 11.88, 28.0], [3.18, 1.58, 22.36], [1.41, 8.44, 25.32], [7.83, 2.63, 20.61], [9.31, 7.76, 20.99], [11.96, 4.08, 25.91], [1.34, 4.52, 18.94], [9.81, 3.99, 18.87], [8.81, 10.83, 25.86], [8.84, 9.0, 28.06], [8.01, 3.81, 23.7], [9.29, 6.42, 23.42], [11.89, 10.72, 26.14], [1.75, 6.33, 20.81], [1.63, 1.64, 18.48], [4.71, 0.63, 28.72], [10.29, 2.52, 25.06], [6.65, 4.33, 18.94], [7.1, 11.04, 28.27], [5.11, 2.71, 20.7], [2.11, 10.25, 18.26], [10.96, 5.06, 21.27], [8.77, 10.07, 20.12], [1.64, 8.73, 20.55], [1.61, 11.54, 20.8], [3.1, 4.38, 21.81], [4.16, 7.17, 21.18], [4.23, 5.94, 23.91], [8.98, 9.54, 23.23], [8.4, 5.05, 21.08], [2.1, 10.84, 23.8], [7.05, 6.29, 24.89], [1.3, 1.49, 25.53], [11.14, 9.88, 19.43], [0.51, 2.92, 20.66], [0.83, 3.05, 23.21], [5.2, 6.51, 26.56], [6.0, 0.57, 21.51], [11.6, 9.26, 28.02], [4.6, 4.35, 28.62], [4.02, 5.1, 19.43], [2.07, 3.18, 27.94], [9.03, 1.32, 27.91], [6.28, 1.55, 18.46], [2.82, 5.33, 26.49], [9.79, 2.77, 22.37], [8.23, 0.94, 23.87], [10.1, 8.4, 25.55], [6.07, 10.82, 24.0]]}, "run_times": ["r²SCAN relaxation (253 atoms): 48 s on 16 vCPUs (AMD EPYC).", "r²SCAN single point with a search for lower states in the DFT code (253 atoms): 81 s on 16 vCPUs (AMD EPYC).", "HSE06 relaxation (253 atoms): 280 s on 16 vCPUs (AMD EPYC).", "HSE06 single point with a search for lower states in the DFT code (253 atoms): 389 s on 32 vCPUs (AMD EPYC).", "HISS single point with a search for lower states in the DFT code (253 atoms): 376 s on 32 vCPUs (AMD EPYC).", "TASK single point with a search for lower states in the DFT code (253 atoms): 80 s on 16 vCPUs (AMD EPYC)."]}